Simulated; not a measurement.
{"formula": "Y2Ir2Zn", "space_group": "C2/c", "property": "orbital make-up of the electronic states", "method": {"name": "r²SCAN, with Löwdin's projections of the states", "program": "our DFT code", "known_error": "In our tests on 61 crystals, our DFT code and VASP agreed within 0.05 eV on a centre and 1 point on a share nine times in ten, but another choice of orbitals often changes a share by 10 to 60% of itself, and typically moves a centre by 0.1 eV, or by 0.3 for an early metal's d and 0.7 for a metal's p."}, "notes": ["Our DFT code projects the states on free atoms' orbitals, made orthogonal by Löwdin's method, and our own script averages over energy, so counts and shares are approximate.", "A shell's centre is the mean energy of the middle 80% of its filled states, over all its element's atoms, and its marks are the means around their 10% and 90% points. Its count includes its share of the bonds, so a formally empty shell has one too.", "In our tests against measurement (in arXiv:1505.05245 and arXiv:2007.11150), r²SCAN put the d states of Zn and Cd 1.6 to 3.2 eV too high.", "Energies are from the Fermi level, and states are counted down to −12 eV, or −17 for Y 4d and Zn 3d. A shell may have gaps between its marks, so its centre is a mean and needn't be a level. Weight in a distant band can pull a mark far out, and the centre too.", "Densities of states are of both spins, and are converged to about 5%, except beside narrow peaks and in dips. Those at the Fermi level are averaged over about 0.1 eV, so beside a steep edge they take in its tail.", "The rest of the states lies in shells that aren't named, such as most elements' outer s, or in no orbital, as between the atoms. Most metals' empty p shells aren't projected on, so their neighbours' counts and shares take in part of that weight.", "The d shell of Y is wide enough to take in part of the neighbours' states, so its weight in the filled states and at the Fermi level can be too high.", "These states are calculated without spin–orbit coupling, which would split Ir 5d."], "structure": {"cell": {"a": 9.998, "b": 5.395, "c": 7.802, "beta": 106.23}, "sites": [["Y", "8f", 0.1445, 0.1526, 0.1464], ["Ir", "8f", 0.1377, 0.3483, 0.5148], ["Zn", "4e", 0, 0.6339, 0.25]], "relaxed_in": "r²SCAN", "starting_structure": "a calculated one from the Alexandria database"}, "values": {"filled_shells": {"Y 4d": {"electrons_per_atom": 2.1, "centre_eV": -2.71, "lower_mark_eV": -5.0, "upper_mark_eV": -0.6}, "Ir 5d": {"electrons_per_atom": 8.2, "centre_eV": -2.7, "lower_mark_eV": -4.2, "upper_mark_eV": -1.2}, "Zn 3d": {"electrons_per_atom": 9.9, "centre_eV": -7.15, "lower_mark_eV": -7.3, "upper_mark_eV": -6.9}}, "states_at_the_fermi_level_per_eV_per_atom": 0.38, "mean_states_per_eV_per_atom_in_ranges_from_the_fermi_level": {"−1.5 to 0 eV": 0.61, "−0.3 to 0 eV": 0.38, "0 to 0.3 eV": 0.41, "0 to 1.5 eV": 0.68}, "shares_at_the_fermi_level_percent": {"Y 4d": 43, "Ir 5d": 31, "Zn 3d": 1, "the rest": 25}, "states_at_the_fermi_level_per_eV_per_atom_of_its_element": {"Y 4d": 0.41, "Ir 5d": 0.29, "Zn 3d": 0.012}}, "ground_state": {"method": "r²SCAN", "program": "our DFT code", "energy_above_hull_meV_per_atom": 23, "magnetic_order": "none"}, "notes_on_the_results": {"notes": ["Within 1.5 eV of the Fermi level the density of states, per eV and atom and averaged over about 0.1 eV, is highest (1.01) at −1.00 eV. Within 1.5 eV of the Fermi level it is lowest (0.36) at −0.05 eV.", "The remaining notes are on the crystal's structure and ground state.", "The crystal lies 23 meV per atom above another structure of this formula, one from OQMD in space group Immm."]}, "run_times": {"this_property": ["Our DFT code, r²SCAN single point with density of states (10 atoms, 320 k-points, 1,764-point k-mesh for the density of states): 60 s on 16 vCPUs (Intel Xeon)."]}}